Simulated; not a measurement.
{"formula": "Y6MoO12", "space_group": "R-3", "property": "point defect", "of": {"defect": "Y vacancy"}, "method": {"name": "r²SCAN supercell at one k-point, searched from several starting structures in PBEsol, corrected for its size, and set against HSE06's band edges, with the energies of the states that are stable or nearly so from a larger supercell of 152 atoms", "program": "VASP 6.6.1, with our DFT code for the band edges and the permittivity, and pydefect 0.10.1 for the correction", "known_error": "This sort of defect wasn't checked systematically, but donors' levels deeper than 0.1 eV were 0.4 eV from measured ones on average, and anion vacancies' 0.6 eV, and localised holes were up to 0.8 eV too deep; formation energies were 0.5 eV off for Schottky and Frenkel pairs, nearly all in halides, and a like calculation of neutral oxygen vacancies was 0.8 eV off; those tests had no larger supercell."}, "notes": ["Charges from +3 to −3 were calculated, in a supercell of 76 atoms whose images lie 9.8 Å apart. There, at one mean-value k-point, away from Γ, VASP relaxed 64 defect structures with PBEsol, and then, with r²SCAN, the best at each charge that the defect held. A relaxation stops, often at its first step in the second functional, once it is predicted to gain under 4 meV more in the first or 8 meV in the second, and that gain is counted. One that runs out of steps may have up to 50 meV left. The size correction (after Kumagai and Oba) uses a static permittivity of 18 to 32 by axis.", "At a charge of −1 or above, the vacancy's holes can bond the anions around it in many ways. So further starting structures brought those anions together, or moved one towards the empty site. The most promising new structures, if any, were also relaxed in r²SCAN, and count where it finds them clearly lower. A still lower one isn't ruled out.", "Only the nearest neighbours are listed, so longer bonds may be left out. In such a compound of Mo, HSE06's gap may be too wide as well as too narrow, and the levels' depths err with it. The edges' error also passes into the formation energies of charged states, and of those with a shallow or localised carrier.", "The remaining notes are on the crystal's structure and ground state.", "The gap in r²SCAN is typically 20 to 30% too narrow, by our tests."], "caution": "Some of these results are doubtful; see the notes after them.", "values": {"host_band_gap_eV": 3.64, "stable_charges": [1, -2, -3], "further_charges_may_be_stable": true, "transition_levels": [{"charges": "+1/-2", "above_valence_band_eV": 1.58, "below_conduction_band_eV": 2.07}, {"charges": "-2/-3", "above_valence_band_eV": 1.69, "below_conduction_band_eV": 1.95, "kind": "hole localised at the defect"}], "formation_energy_with_fermi_level_at_valence_band_top_eV": {"+1": 3.72, "0": 5.56, "-1": 7.0, "-2": 8.45, "-3": 10.14}, "formation_energy_with_fermi_level_in_mid_gap_eV": 4.68, "growth_for_these_energies": {"favours_the_defect": "most", "chemical_potentials_from_elements_at_0_K_eV": {"Y": -8.04}, "in_equilibrium_with": ["O₂ gas at 1000 K and 1 bar", "solid Y₂MoO₆ from the Materials Project"]}, "opposite_growth": {"chemical_potentials_from_elements_at_0_K_eV": {"Y": -5.86}, "in_equilibrium_with": ["solid Y₂O₃ from the Materials Project", "solid Y₅Mo₂O₁₂ from the Materials Project"], "adds_to_formation_energy_eV": 2.18}, "unpaired_electrons": {"+1": 0, "-2": 1, "-3": 0}, "capture_of_a_carrier": {"charge_before": 0, "captures": "hole", "zero_phonon_line_eV": 1.84, "relaxation_energy_eV": 1.53, "mean_phonon_energy_meV": null, "huang_rhys_factor": null, "classical_barrier_to_nonradiative_capture_eV": null, "emission_peak_if_radiative_eV": null, "emission_width_at_300_K_eV": null}}, "structure": {"cell": {"a": 9.75, "c": 9.326}, "sites": [["Y", "18f", 0.0424, 0.2551, 0.6439], ["Mo", "3a", 0, 0, 0], ["O", "18f", 0.032, 0.2235, 0.4003], ["O", "18f", 0.038, 0.1828, 0.8879]], "relaxed_in": "r²SCAN", "starting_structure": "a calculated one from the Materials Cloud three-dimensional crystals database, as copied in the data set Massive Atomic Diversity"}, "ground_state": {"method": "r²SCAN", "program": "our DFT code", "energy_above_hull_meV_per_atom": 0, "magnetic_order": "none"}, "notes_on_the_results": {"notes": ["Aligned by the mean electrostatic potential, HSE06's valence-band top lies 0.75 eV below r²SCAN's, and its conduction-band bottom 0.26 eV above r²SCAN's, whose gap is 2.64 eV with the supercell's settings. Unless it is said below, a deep level stays put while those edges move, so its depth changes by that edge's shift.", "With r²SCAN, VASP also relaxed the states that are stable or nearly so in a larger supercell, of 152 atoms whose images lie 12.9 Å apart, and corrected them likewise. That changed their energies by −0.14 eV at +3, +0.08 eV at +1, +0.11 eV at 0, +0.03 eV at −1, −0.11 eV at −2, −0.01 eV at −2 with the hole trapped and −0.05 eV at −3. The results include those changes, while the structures, the relaxation that follows a capture and any other state's energy are the first cell's. Counting from the valence-band top, the first cell alone gave (+3/+1) unsettled at 0.81 eV; (+1/−2) at 1.61 eV; (−2/−3) at 1.73 eV.", "The level (+1/−2) takes more than one electron at once (negative U), and there the charge 0 lies 0.26 eV higher and −1 lies 0.12 eV higher. At the level (−2/−3) the hole is localised on a single O (one with 3 Y neighbours). Its energy is taken from the orbital that it empties, in the distorted cell with that orbital filled, since r²SCAN would spread it out, and moves with the valence-band top from r²SCAN to HSE06.", "At a charge of −3, its 6 nearest O (at first 2.18 to 2.42 Å away) move by 0.1 to 0.4 Å outwards. At a charge of +1, one O atom nearby moves 2.1 Å, into the empty site, and then has 2 O at 1.45 to 1.48 Å. At a charge of +3, one O atom nearby moves 1.0 Å towards the site, and then has 2 O at 1.41 to 1.69 Å, while 3 other O atoms move 0.6 to 0.9 Å towards the site, and 4 atoms have between them formed 2 O–O bonds of 1.40 Å. At a charge of −2 the defect has the localised hole. 60% of its orbital is on one O, with 16% on another O nearby. The first O's 3 bonds to Y, of 2.11 to 2.20 Å, lengthen by between 0.08 and 0.16 Å.", "At a charge of −1 it or the atoms near it can rearrange, but the best such structure that was found misses being stable by 0.12 eV where it comes nearest: its 6 nearest O (at first 2.18 to 2.42 Å away) move by up to 0.5 Å outwards and 0.4 Å inwards, and two O have formed a bond of 1.53 Å.", "At a charge of 0 the defect can capture a hole from the valence-band top, which frees 1.84 eV. The atoms then rearrange, by 9.8 amu^½ Å in mass-weighted distance, and give 1.53 eV to phonons, so the emission peaks at 0.31 eV. Of that relaxation, 0.20 eV is the correction for the cell's size, mostly for the ions' polarisation beyond it. The motion and its forces are only those within the cell. An atom moves by 1.5 Å or more, so that distance is too long if a like site lies nearer. By the forces that set off that motion, the phonons' mean energy is 16 meV, and so the Huang–Rhys factor is 95. That makes the band 0.37 eV wide at half its height in the cold, and 0.67 eV at 300 K. The two states' parabolas cross 0.02 eV up, which is the classical barrier to capture without light. Any error in HSE06's gap passes into these energies. This capture is at the level (+1/0), 1.84 eV above the valence-band top and 1.80 eV below the conduction-band bottom. That isn't among the levels above, since the state at a charge of 0 misses being stable by 0.26 eV where it comes nearest. In that state, with one unpaired electron and 75% of the atoms' spin on two O, its 6 nearest O (at first 2.18 to 2.42 Å away) move by up to 0.2 Å outwards and 0.7 Å inwards, and two O have formed a bond of 1.39 Å. One pair of parabolas doesn't describe so long a move, so the phonons' energy, the Huang–Rhys factor and the barrier can't be trusted. By these energies so much of what the capture frees goes to phonons that it would hardly give light, so its peak and width are only for information. The hole is taken from its band's edge, though by this method it first traps itself in this crystal, by 0.74 eV, which would lower the zero-phonon line by as much. In our tests in GaN, this method's emission peaks were 0.15 to 0.9 eV too low.", "These further numbers aren't settled. A state at a charge of +2 isn't counted, since this method can't put a further, loosely held hole on the same footing as the trapped first one. If it is counted, then by r²SCAN's own states, at +3, +2, +1, 0, −1, −2 and −3, without the trapped one, (+3/+2) lies 0.67 eV above the valence-band top, and (+2/+1) lies 1.17 eV above the valence-band top.", "At a charge of +3, but for the move of the valence-band top to HSE06's, holes are bound hardly more deeply than in the perfect crystal, if at all, and may lie on the host. So that charge isn't counted. By this method a hole also traps itself in the perfect crystal, by 0.74 eV, so no more than the rest of its depth binds it to the defect. Whether a charge more positive than +1 is stable isn't known, since that turns on an energy that this method can't give.", "These numbers aren't settled, and are only for information. With the Fermi level at the valence-band top, the formation energy came out at 1.88 eV at a charge of +3. Counted from the valence-band top, the runs put the level (+3/+1) at 0.92 eV.", "O₂ is taken as no richer than at 1000 K and 1 bar, and all else is at 0 K. With the Fermi level less than 0.26 eV below the conduction-band bottom its energy is below zero, so it would form until it had pushed the Fermi level back."]}, "run_times": {"this_property": ["Our DFT code, r²SCAN single point (19 atoms, 54 k-points): 7 s on 4 vCPUs (Intel Xeon 6975P-C).", "Our DFT code, HSE06 single point with band energies (19 atoms, 54 k-points, bands at 5 k-points): 1.8 min on 16 vCPUs (AMD EPYC).", "Our DFT code, r²SCAN single point with band energies (19 atoms, 100 k-points, bands at 4 k-points): 10 s on 4 vCPUs (Intel Xeon Platinum 8488C).", "Our DFT code, r²SCAN DFPT Γ-point phonons, permittivity and Born charges with their ground state (19 atoms, 81 k-points, further k-points of its own for the field's response): 40 s on 16 vCPUs (AMD EPYC).", "pydefect, finite-size charge corrections, 90 runs: 2 to 7 s each on 4 vCPUs, summing to 4.2 min.", "Its runs, timed or not, include those on the perfect crystal, and any on an element, but not those behind its hull of competing phases."]}}